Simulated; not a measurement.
{"material": "Pb(001) on NbC(110) (rock salt structure)", "family": "metal films on conducting carbides and nitrides", "design": {"metal": "Pb(001)", "substrate": "NbC(110)"}, "interface": "Pb(001) on NbC(110) (rock salt structure)", "metal_structure": "fcc", "model": "A clean film on a clean face, at 0 K. It is strained to a common cell with at least six of its atoms to a layer, and never to a smaller one or a multiple of that, even where the two lattices match, so it usually meets the face at many different sites. The work of adhesion is the work to part them, or twice the metal's surface energy if that is less. The contact angle follows from it by the Young–Dupré equation.", "method": "r²SCAN+rVV10 with PAW at 450 eV, in the DFT code. The learned potential PET-MAD searched for the face's reconstruction and the film's placing, and DFT relaxed the lowest that it found, with the ceramic's lower half held and the film's outer layers rigid. There is no dipole correction. Each material's crystal and surface energy, and an insulator's band edges, were calculated once beforehand, and aren't among this design's timed runs.", "check_against_measurements": {"summary": "The work of adhesion was compared with published wetting, mostly read at second hand (Samsonov 1980, Xiao 1996, Nicholas 1998, Frage 2002, and others). Nearly all is of liquid drops, whose works were divided by 0.78, the median ratio of the liquids' measured tensions to the calculated surface energies. Only six pairs on these crystals were scored, too few for a verdict. Changes between Ag, Cu, Co and Ni on TiN were 0.89 J/m² off, against 1.68 for predicting none. The one change of substrate was 2.7 J/m² off, against a single doubtful angle for Co on ZrN, so the least change is supported only for a change of metal. On TiN and TiC, Ag, Cu, Co and Sn came out 0.5 to 1.2 J/m² too high. Pairs that reacted in the laboratory or were disputed were left out, though some are allowed here, such as Co on TiC. The angle was not scored, and the height is unchecked. Those six are all on the rock salt structure. Two that were found later, Cu on Mo₂C and Ag on Ti₂SnC, were missed by 0.1 and 0.2 J/m². The second was calculated to wet fully, so its value is just twice silver's surface energy. The other structures are unchecked, as are films of Sb, Bi and compounds.", "properties": {"work of adhesion": {"bar": "missed, with an error in a change of 1.30 J/m² where at most 0.45 was allowed, on 4 independent changes where 8 were needed", "least_change_taken_as_resolved": "1.5 J/m²"}}}, "caution": "Some of these results are doubtful; see the notes after them.", "work_of_adhesion_J_per_m2": 0.93, "work_to_part_J_per_m2": 2.02, "work_to_part_before_sides_relax_J_per_m2": 2.44, "work_to_part_by_PET_MAD_J_per_m2": 1.55, "given_back_as_sides_relax_J_per_m2": {"film": 0.37, "ceramic": 0.06}, "contact_angle_degrees": 0, "metal_surface_energy_J_per_m2": 0.47, "ceramic_surface_energy_mean_of_both_faces_J_per_m2": 3.48, "first_layer_above_highest_ceramic_atom_angstrom": 2.17, "first_layer_to_nearest_ceramic_atom": {"Pb–Nb": {"least_angstrom": 3.02, "mean_angstrom": 3.13, "film_atoms": 6, "film_atoms_near_the_least": 6, "near_means_within_angstrom": 0.35}, "Pb–C": {"least_angstrom": 2.44, "mean_angstrom": 2.96, "film_atoms": 6, "film_atoms_near_the_least": 3, "near_means_within_angstrom": 0.35}}, "in_the_top_angstrom_of_a_cell_of_the_bare_face": "1 C and 1 Nb", "area_angstrom2": 70.8, "film_principal_strains": [0.01, -0.0478], "angle_as_laid_between_film_shortest_in_plane_bond_and_face_shortest_repeat_degrees": 25.2, "k_mesh": [4, 3, 1], "structure_relaxed_by_PET_MAD": {"cell_angstrom": [[-6.329, 4.475, 0.0], [-3.165, -8.951, 0.0], [0.0, 0.0, 29.333]], "elements": ["Nb", "Nb", "Nb", "Nb", "Nb", "C", "C", "C", "C", "C", "Nb", "Nb", "Nb", "Nb", "Nb", "C", "C", "C", "C", "C", "Nb", "Nb", "Nb", "Nb", "Nb", "C", "C", "C", "C", "C", "Nb", "Nb", "Nb", "Nb", "Nb", "C", "C", "C", "C", "C", "Nb", "Nb", "Nb", "Nb", "Nb", "C", "C", "C", "C", "C", "Nb", "Nb", "Nb", "Nb", "Nb", "C", "C", "C", "C", "C", "Pb", "Pb", "Pb", "Pb", "Pb", "Pb", "Pb", "Pb", "Pb", "Pb", "Pb", "Pb", "Pb", "Pb", "Pb", "Pb", "Pb", "Pb", "Pb", "Pb", "Pb", "Pb", "Pb", "Pb"], "positions_angstrom": [[-4.747, -2.238, 5.678], [-4.747, 2.238, 5.678], [-1.582, -2.238, 5.678], [-4.747, -6.713, 5.678], [-7.911, -2.238, 5.678], [-4.747, -4.475, 5.5], [-4.747, 0.0, 5.5], [-1.582, -4.475, 5.5], [-1.582, 0.0, 5.5], [-7.911, -4.475, 5.5], [-6.329, -4.475, 6.98], [-6.329, 0.0, 6.98], [-3.165, -4.475, 6.98], [-3.165, 0.0, 6.98], [-3.165, -8.95, 6.98], [-6.329, -2.237, 7.043], [-6.329, 2.238, 7.043], [-3.164, -2.237, 7.043], [-6.329, -6.713, 7.043], [-3.164, -6.713, 7.043], [-4.747, -2.238, 8.652], [-4.747, 2.238, 8.652], [-1.582, -2.238, 8.652], [-4.747, -6.713, 8.652], [-7.911, -2.238, 8.652], [-4.747, -4.475, 8.652], [-4.747, -0.0, 8.652], [-1.582, -4.475, 8.652], [-1.582, -0.0, 8.652], [-7.911, -4.475, 8.652], [-6.329, -4.471, 10.248], [-6.328, 0.001, 10.249], [-3.165, -4.472, 10.248], [-3.171, -0.002, 10.24], [0.004, 0.004, 10.24], [-6.332, -2.239, 10.232], [-6.343, 2.236, 10.225], [-3.165, -2.24, 10.236], [-3.153, 2.238, 10.224], [-3.165, -6.714, 10.236], [-4.758, -2.239, 11.859], [-4.749, 2.237, 11.806], [-1.602, -2.238, 11.907], [-4.731, -6.714, 11.901], [-7.908, -2.237, 11.867], [-4.752, -4.477, 11.867], [-4.752, -0.0, 11.843], [-7.91, -0.003, 11.87], [-1.583, -0.002, 11.86], [-7.91, -4.48, 11.843], [-6.338, -4.493, 13.288], [-6.325, 0.018, 13.29], [-3.17, -4.474, 13.306], [-3.173, 0.029, 13.273], [-3.16, -8.976, 13.278], [-6.338, -2.241, 13.448], [-6.353, 2.239, 13.407], [-3.154, -2.243, 13.418], [-6.308, -6.723, 13.402], [-3.176, -6.717, 13.422], [-7.91, -6.738, 15.282], [-11.09, -4.532, 15.925], [-11.068, -8.425, 15.862], [-7.8, -10.716, 15.391], [-14.242, -9.555, 15.832], [-8.053, -2.81, 15.438], [-5.51, -3.586, 18.62], [-10.917, -2.526, 18.423], [-8.588, -5.126, 18.595], [-7.746, -8.459, 18.716], [-11.735, -6.53, 18.397], [-10.845, -10.031, 18.656], [-6.674, -6.098, 21.356], [-11.421, -4.606, 21.356], [-9.838, -7.589, 21.356], [-8.256, -10.573, 21.356], [-13.003, -9.081, 21.356], [-8.256, -3.114, 21.356], [-5.883, -3.86, 23.833], [-10.629, -2.368, 23.833], [-9.047, -5.352, 23.833], [-7.465, -8.335, 23.833], [-12.212, -6.843, 23.833], [-10.629, -9.827, 23.833]]}, "structure_relaxed_by_DFT": {"cell_angstrom": [[-6.329, 4.475, 0.0], [-3.165, -8.951, 0.0], [0.0, 0.0, 29.333]], "elements": ["Nb", "Nb", "Nb", "Nb", "Nb", "C", "C", "C", "C", "C", "Nb", "Nb", "Nb", "Nb", "Nb", "C", "C", "C", "C", "C", "Nb", "Nb", "Nb", "Nb", "Nb", "C", "C", "C", "C", "C", "Nb", "Nb", "Nb", "Nb", "Nb", "C", "C", "C", "C", "C", "Nb", "Nb", "Nb", "Nb", "Nb", "C", "C", "C", "C", "C", "Nb", "Nb", "Nb", "Nb", "Nb", "C", "C", "C", "C", "C", "Pb", "Pb", "Pb", "Pb", "Pb", "Pb", "Pb", "Pb", "Pb", "Pb", "Pb", "Pb", "Pb", "Pb", "Pb", "Pb", "Pb", "Pb", "Pb", "Pb", "Pb", "Pb", "Pb", "Pb"], "positions_angstrom": [[-4.747, -2.238, 5.678], [-4.747, 2.238, 5.678], [-1.582, -2.238, 5.678], [-4.747, -6.713, 5.678], [-7.911, -2.238, 5.678], [-4.747, -4.475, 5.5], [-4.747, 0.0, 5.5], [-1.582, -4.475, 5.5], [-1.582, 0.0, 5.5], [-7.911, -4.475, 5.5], [-6.329, -4.475, 6.98], [-6.329, 0.0, 6.98], [-3.165, -4.475, 6.98], [-3.165, 0.0, 6.98], [-3.165, -8.95, 6.98], [-6.329, -2.237, 7.043], [-6.329, 2.238, 7.043], [-3.164, -2.237, 7.043], [-6.329, -6.713, 7.043], [-3.164, -6.713, 7.043], [-4.747, -2.238, 8.652], [-4.747, 2.238, 8.652], [-1.582, -2.238, 8.652], [-4.747, -6.713, 8.652], [-7.911, -2.238, 8.652], [-4.747, -4.475, 8.652], [-4.747, 0.0, 8.652], [-1.582, -4.475, 8.652], [-1.582, 0.0, 8.652], [-7.911, -4.475, 8.652], [-6.332, -4.465, 10.268], [-6.328, 0.011, 10.268], [-3.166, -4.467, 10.27], [-3.163, 0.012, 10.262], [-0.003, 0.007, 10.259], [-6.329, -2.227, 10.213], [-6.336, 2.248, 10.212], [-3.166, -2.229, 10.224], [-3.159, 2.245, 10.211], [-3.164, -6.705, 10.221], [-4.748, -2.242, 11.848], [-4.749, 2.242, 11.794], [-1.599, -2.238, 11.899], [-4.737, -6.704, 11.895], [-7.911, -2.225, 11.842], [-4.752, -4.468, 11.851], [-4.739, 0.006, 11.834], [-7.909, 0.003, 11.847], [-1.583, 0.003, 11.837], [-7.924, -4.473, 11.833], [-6.336, -4.471, 13.252], [-6.328, 0.012, 13.253], [-3.162, -4.478, 13.272], [-3.165, 0.045, 13.253], [-3.168, -8.986, 13.248], [-6.338, -2.236, 13.418], [-6.333, 2.254, 13.388], [-3.171, -2.23, 13.379], [-6.321, -6.721, 13.379], [-3.167, -6.71, 13.373], [-7.88, -6.672, 15.258], [-11.115, -4.562, 15.995], [-11.004, -8.306, 15.79], [-7.807, -10.653, 15.35], [-14.261, -9.46, 15.806], [-8.091, -2.71, 15.347], [-5.87, -3.815, 18.57], [-10.586, -2.354, 18.361], [-9.021, -5.334, 18.506], [-7.337, -8.294, 18.499], [-12.133, -6.773, 18.369], [-10.501, -9.787, 18.589], [-6.645, -6.063, 21.077], [-11.392, -4.571, 21.077], [-9.81, -7.554, 21.077], [-8.227, -10.538, 21.077], [-12.974, -9.046, 21.077], [-8.227, -3.079, 21.077], [-5.854, -3.825, 23.554], [-10.601, -2.333, 23.554], [-9.019, -5.317, 23.554], [-7.436, -8.3, 23.554], [-12.183, -6.808, 23.554], [-10.601, -9.792, 23.554]]}, "work_of_adhesion_is_capped": "The calculated work to part is larger than the metal's own work of cohesion, so the work of adhesion is the latter. The work to part is the interface's, and a margin of under about 0.1 J/m² doesn't settle which would break first.", "notes_on_the_results": {"warnings": ["The first layer's atoms have moved sideways against one another by 0.9 Å in rms, so that layer has turned or rearranged under the rest of the film, and the results are for that structure. In PET-MAD this placing takes 1.55 J/m² to part, against a median of 1.55 for all 16.", "Relaxed from where they part, the two sides would give 2.10 J/m². The work to part is less, since a side lies lower when it's relaxed as it was first made."]}, "run_times": ["search of a film's placings with PET-MAD (84 atoms): 60 s on 16 vCPUs (AMD EPYC).", "r²SCAN+rVV10 relaxation of a slab, 5 runs (24 to 84 atoms): 39 to 286 s each on 16 vCPUs (AMD EPYC, Intel Xeon)."]}